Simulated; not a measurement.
{"material": "amorphous SiO₂/largely crystalline HfO₂ with an oxide layer of 75% Pr and 25% Ba", "family": "dipole layers between amorphous silica and largely crystalline hafnia", "design": {"dopant": "Ba", "codopant": "Pr", "share": 75}, "added_cations_1e14_per_cm2": {"Ba": 1.81, "Pr": 5.44}, "method": "Learned potentials made this structure. NEP89 quenched the two films, and PET-MAD relaxed them, and then, with every mass set to 25 u, melted the middle of the stack at 5000 K, held it at 3200 K for 4.5 ps, cooled it to 1400 K in 9 ps and then to 100 K, and relaxed it. r²SCAN in our DFT code at 500 eV (PAW, Γ point, dipole correction) then relaxed it for up to 12 steps, towards 0.12 eV/Å. Atoms tagged 0 stayed where the potentials put them, and those tagged 2 moved as one body. The undoped stacks' and crystalline oxides' values were calculated beforehand in our DFT code, with the same PAW files. A threshold shift is the vacuum step of a blank, which is the same stack with a layer of HfO₂, less this stack's. The learned potential is poor for open 4f shells, so it melted La in place of Pr, and only the DFT relaxation tells the two apart. There Pr is trivalent, with its 4f electrons held in the core, so their levels are left out of the gap.", "check_against_measurements": "This method missed its check: for six elements, differences between mean shifts were 0.32 V off, where 0.25 was allowed and predicting no change gives 0.44. That supports a large change's direction, and not its size. The other quantities are unchecked. No measured shift was compared for Ba. No measured shift was compared for Pr.", "limits": "There is no silicon channel, gate metal or fixed charge, and the layer was put at the interface by hand. The potentials have no explicit long-range electrostatics. PET-MAD's energies favour large dipoles more than r²SCAN's do, so it probably exaggerates differences between layers. The slab's free faces can set its gap. The melt's height is fixed by an assumed volume for each oxide, which the added thickness mostly repeats.", "note": "This is one small glass. Its step scatters from glass to glass by 0.6 to 1.2 V, depending on the layer, so only the mean of many is a prediction. A state's shares are as our DFT code divides it among the atoms, and another division would give other shares.", "caution": "Some of these results are doubtful; see the notes after them.", "zero_of_the_shifts": "The blank only adds HfO₂ to HfO₂, which should shift nothing, yet its vacuum step lies 0.26 ± 0.05 V from that of the stack with no layer, for an unknown cause. So the zero of these shifts is unsure by about that much, and those from the blank were mostly more negative than the measured ones.", "threshold_shift_of_all_cells_V": {"mean": -0.905, "standard_error": 0.081, "cells": 128, "mean_from_the_stack_with_no_layer": -0.641}, "r2SCAN": {"vacuum_step_hafnia_less_silica_eV": 0.692, "slab_gap_eV": 3.43, "highest_filled_state_shares": {"O": 0.94, "Si": 0.0, "Hf": 0.02, "Pr": 0.04, "Ba": 0.0}, "lowest_empty_state_shares": {"O": 0.69, "Si": 0.26, "Hf": 0.0, "Pr": 0.03, "Ba": 0.02}, "threshold_shift_V": -2.337, "largest_force_left_eV_per_angstrom": 0.344, "dopants": {"Ba": {"effective_coordination_number": 5.75, "oxygen_bond_angstrom": 2.754, "share_of_its_oxygens_on_Si": 0.91, "share_of_its_oxygens_on_Hf": 0.18}, "Pr": {"effective_coordination_number": 5.79, "oxygen_bond_angstrom": 2.435, "share_of_its_oxygens_on_Si": 0.41, "share_of_its_oxygens_on_Hf": 0.67}}, "Si_O_Si_bridges": 42, "oxygens_on_one_Si": 12, "O_O_bonds": 0}, "structure_from_the_learned_potentials": {"cell_angstrom": [10.5, 10.5, 30.0], "elements": "O O O O O O Si Si Si O O O Si O Si Si Si Si O O O O O Si O O O Si O O Si O O O Si O O O Si O O Si O O O O O Si Si O Si O O O O O Si O O Si O Si O Si Si Si O O Si O O O O Hf Hf O Hf Hf O O Hf O O O Hf O O O O O O O Hf O Hf O O O O O Hf Hf O O O Hf Hf Hf O Hf O Hf O O O Hf O Hf O O O O O Hf O O O O O Hf O O Hf O Hf O O O Hf O O Hf Hf O O O O Pr O O O O O O Pr O Pr Pr Ba Ba Pr O Pr", "tags": "1100110000001101000110000111010110110110110000010000101110000101010101111222211212222121212221212122212221121111211212122121111222121111111122121111111111111111111", "positions_angstrom": [[0.799, 4.706, 11.803], [3.104, 5.293, 10.752], [2.245, 6.961, 6.21], [9.739, 0.756, 5.423], [10.439, 9.812, 12.728], [6.313, 10.311, 10.666], [4.377, 3.445, 6.991], [8.325, 4.834, 6.772], [2.793, 5.748, 7.138], [3.972, 4.904, 6.359], [1.731, 2.239, 9.061], [9.006, 8.667, 5.751], [7.729, 10.34, 14.474], [4.19, 9.98, 15.877], [6.05, 4.673, 8.999], [7.513, 0.556, 11.539], [5.438, 9.182, 6.828], [8.047, 7.608, 6.548], [8.058, 1.578, 7.194], [1.246, 0.98, 11.236], [3.916, 7.674, 11.107], [2.16, 9.079, 7.96], [0.265, 2.458, 7.0], [9.608, 6.411, 8.782], [4.755, 3.789, 8.552], [6.929, 3.985, 10.152], [5.462, 7.376, 13.198], [0.008, 10.392, 11.283], [3.973, 8.956, 6.152], [6.388, 4.392, 12.8], [6.451, 1.424, 7.072], [8.984, 0.484, 10.849], [4.606, 4.959, 15.382], [10.213, 9.863, 7.63], [9.759, 5.296, 11.81], [8.881, 3.912, 11.864], [1.187, 9.284, 5.553], [5.503, 6.061, 9.711], [2.466, 1.598, 10.347], [9.506, 5.06, 7.884], [9.408, 6.042, 10.332], [2.399, 4.296, 11.796], [5.422, 9.258, 8.471], [1.712, 4.614, 7.61], [3.032, 2.526, 6.878], [6.487, 8.022, 6.421], [5.645, 2.652, 6.36], [3.902, 6.453, 10.001], [9.346, 2.083, 6.334], [3.34, 6.514, 8.451], [2.411, 8.58, 6.425], [6.914, 4.845, 7.618], [7.022, 2.04, 11.92], [8.411, 7.38, 8.157], [0.428, 9.37, 10.091], [2.84, 6.859, 13.651], [3.236, 10.268, 14.627], [0.404, 7.352, 8.554], [8.251, 6.157, 5.835], [1.647, 2.975, 7.632], [6.047, 0.08, 6.268], [3.92, 7.769, 12.866], [5.942, 1.275, 8.605], [7.286, 3.65, 11.714], [10.173, 9.781, 6.009], [5.241, 0.1, 9.453], [8.738, 3.546, 5.85], [3.753, 0.598, 9.964], [0.667, 8.96, 8.574], [2.929, 2.842, 11.244], [3.545, 9.301, 13.302], [6.632, 0.94, 15.038], [2.922, 4.175, 13.3], [2.111, 4.357, 23.044], [9.108, 4.35, 23.05], [0.359, 0.215, 22.753], [0.364, 6.94, 24.146], [8.841, 5.311, 19.219], [5.64, 8.825, 20.871], [7.362, 5.466, 22.766], [0.3, 4.586, 16.675], [7.362, 0.216, 22.76], [5.614, 5.796, 24.577], [0.344, 2.937, 22.562], [3.86, 1.687, 24.146], [9.396, 6.937, 20.291], [2.109, 0.547, 24.563], [4.156, 6.385, 19.389], [5.608, 2.985, 24.53], [1.821, 6.966, 20.081], [2.119, 8.24, 24.509], [3.878, 8.189, 22.557], [0.355, 1.688, 24.145], [2.107, 4.135, 20.905], [3.869, 6.942, 24.145], [9.157, 4.113, 20.896], [9.115, 8.237, 24.523], [9.193, 5.628, 17.278], [2.115, 5.8, 24.569], [2.103, 2.987, 24.512], [5.614, 9.602, 23.041], [0.363, 2.76, 20.302], [9.111, 0.542, 24.57], [3.864, 0.216, 22.751], [5.619, 8.238, 24.52], [7.491, 8.047, 20.414], [3.784, 8.15, 20.312], [5.614, 4.351, 23.053], [7.508, 3.761, 18.785], [3.972, 2.72, 20.484], [2.233, 1.666, 20.213], [7.184, 2.722, 20.463], [5.606, 0.542, 24.568], [2.171, 5.579, 17.18], [7.67, 9.169, 18.813], [7.358, 1.688, 24.152], [6.024, 7.016, 16.708], [9.11, 9.601, 23.043], [3.764, 3.737, 18.778], [9.117, 5.795, 24.574], [3.868, 2.938, 22.564], [0.626, 5.729, 15.088], [3.866, 5.464, 22.761], [0.392, 8.278, 20.456], [9.066, 0.729, 14.823], [5.578, 1.595, 20.093], [5.62, 4.046, 20.967], [9.102, 2.985, 24.528], [7.356, 2.935, 22.567], [2.112, 9.606, 23.037], [9.114, 9.436, 20.931], [0.361, 5.463, 22.76], [2.418, 5.281, 19.164], [2.141, 9.391, 20.889], [9.113, 0.179, 19.104], [7.879, 1.023, 17.738], [3.905, 9.257, 18.701], [9.837, 2.977, 15.932], [2.645, 5.292, 15.032], [6.829, 3.64, 15.788], [0.358, 8.188, 22.56], [7.367, 6.942, 24.152], [8.055, 2.133, 16.149], [7.368, 8.186, 22.562], [7.666, 8.891, 15.155], [7.08, 6.351, 19.454], [3.331, 1.3, 14.053], [5.949, 9.261, 17.148], [7.506, 10.108, 12.848], [1.903, 3.427, 15.646], [0.222, 9.378, 18.765], [0.415, 4.314, 18.87], [0.157, 1.52, 18.668], [8.94, 1.601, 20.518], [2.138, 0.21, 18.401], [9.169, 6.374, 12.828], [6.705, 6.125, 14.832], [5.614, 5.102, 18.018], [7.183, 7.663, 11.328], [0.012, 8.153, 14.597], [5.043, 2.88, 14.284], [1.676, 10.243, 15.2], [0.898, 1.801, 14.388]]}, "structure_after_r2SCAN": {"cell_angstrom": [10.5, 10.5, 30.0], "elements": "O O O O O O Si Si Si O O O Si O Si Si Si Si O O O O O Si O O O Si O O Si O O O Si O O O Si O O Si O O O O O Si Si O Si O O O O O Si O O Si O Si O Si Si Si O O Si O O O O Hf Hf O Hf Hf O O Hf O O O Hf O O O O O O O Hf O Hf O O O O O Hf Hf O O O Hf Hf Hf O Hf O Hf O O O Hf O Hf O O O O O Hf O O O O O Hf O O Hf O Hf O O O Hf O O Hf Hf O O O O Pr O O O O O O Pr O Pr Pr Ba Ba Pr O Pr", "tags": "1100110000001101000110000111010110110110110000010000101110000101010101111222211212222121212221212122212221121111211212122121111222121111111122121111111111111111111", "positions_angstrom": [[0.89, 4.664, 11.799], [3.079, 5.284, 10.6], [2.245, 6.961, 6.21], [9.739, 0.756, 5.423], [10.561, 9.833, 12.737], [6.371, 10.27, 10.62], [4.377, 3.445, 6.991], [8.325, 4.834, 6.772], [2.793, 5.748, 7.138], [3.972, 4.904, 6.359], [1.731, 2.239, 9.061], [9.006, 8.667, 5.751], [7.821, 10.128, 14.406], [4.35, 10.093, 15.869], [6.05, 4.673, 8.999], [7.589, 0.494, 11.48], [5.438, 9.182, 6.828], [8.047, 7.608, 6.548], [8.058, 1.578, 7.194], [1.283, 0.974, 11.213], [3.986, 7.669, 11.063], [2.16, 9.079, 7.96], [0.265, 2.458, 7.0], [9.608, 6.411, 8.782], [4.755, 3.789, 8.552], [6.973, 3.949, 10.086], [5.62, 7.152, 13.043], [0.066, 10.372, 11.272], [3.973, 8.956, 6.152], [6.494, 4.301, 12.719], [6.451, 1.424, 7.072], [9.066, 0.454, 10.796], [4.744, 4.744, 15.265], [10.213, 9.863, 7.63], [9.835, 5.217, 11.801], [8.982, 3.818, 11.727], [1.187, 9.284, 5.553], [5.535, 6.067, 9.678], [2.5, 1.578, 10.32], [9.506, 5.06, 7.884], [9.486, 6.027, 10.334], [2.499, 4.283, 11.704], [5.422, 9.258, 8.471], [1.712, 4.614, 7.61], [3.032, 2.526, 6.878], [6.487, 8.022, 6.421], [5.645, 2.652, 6.36], [3.936, 6.457, 9.974], [9.346, 2.083, 6.334], [3.34, 6.514, 8.451], [2.411, 8.58, 6.425], [6.914, 4.845, 7.618], [7.091, 1.976, 11.829], [8.411, 7.38, 8.157], [0.477, 9.334, 10.098], [2.974, 6.908, 13.592], [3.476, 10.186, 14.532], [0.404, 7.352, 8.554], [8.251, 6.157, 5.835], [1.647, 2.975, 7.632], [6.047, 0.08, 6.268], [4.121, 7.697, 12.803], [5.942, 1.275, 8.605], [7.379, 3.58, 11.628], [10.173, 9.781, 6.009], [5.264, 0.086, 9.456], [8.738, 3.546, 5.85], [3.768, 0.564, 9.94], [0.667, 8.96, 8.574], [2.998, 2.82, 11.167], [3.973, 9.244, 13.272], [6.783, 0.795, 14.905], [3.322, 4.275, 13.054], [2.452, 3.59, 22.373], [9.449, 3.584, 22.379], [0.7, -0.552, 22.081], [0.705, 6.173, 23.474], [9.144, 4.645, 18.708], [5.986, 8.161, 20.135], [7.703, 4.699, 22.094], [0.443, 4.292, 16.145], [7.703, -0.55, 22.088], [5.954, 5.029, 23.905], [0.684, 2.17, 21.89], [4.201, 0.92, 23.474], [9.752, 6.249, 19.686], [2.45, -0.22, 23.891], [4.433, 5.641, 18.934], [5.949, 2.218, 23.858], [2.15, 6.23, 19.655], [2.46, 7.473, 23.837], [4.219, 7.422, 21.886], [0.696, 0.921, 23.473], [2.405, 3.369, 20.262], [4.21, 6.175, 23.474], [9.449, 3.34, 20.246], [9.456, 7.47, 23.851], [9.266, 5.214, 16.781], [2.456, 5.033, 23.897], [2.443, 2.22, 23.84], [5.955, 8.835, 22.37], [0.663, 2.034, 19.624], [9.452, -0.225, 23.899], [4.204, -0.55, 22.079], [5.96, 7.471, 23.849], [7.843, 7.342, 19.777], [4.073, 7.412, 19.732], [5.955, 3.584, 22.382], [7.881, 2.984, 18.05], [4.27, 1.995, 19.794], [2.529, 0.976, 19.48], [7.498, 1.864, 19.752], [5.946, -0.225, 23.897], [2.26, 5.308, 16.802], [8.14, 8.376, 18.132], [7.699, 0.921, 23.481], [6.244, 6.668, 16.559], [9.451, 8.834, 22.372], [4.049, 3.087, 18.116], [9.458, 5.028, 23.903], [4.209, 2.171, 21.893], [0.782, 5.634, 14.72], [4.207, 4.697, 22.089], [0.746, 7.598, 19.787], [9.218, 0.277, 14.924], [5.826, 0.794, 19.411], [5.993, 3.236, 20.243], [9.442, 2.218, 23.857], [7.697, 2.168, 21.896], [2.453, 8.839, 22.366], [9.478, 8.74, 20.262], [0.701, 4.696, 22.088], [2.703, 4.604, 18.634], [2.452, 8.702, 20.241], [9.458, -0.537, 18.479], [7.907, 0.444, 17.555], [4.109, 8.433, 18.072], [9.866, 2.688, 15.519], [2.832, 5.227, 14.795], [6.95, 3.408, 15.55], [0.699, 7.421, 21.888], [7.707, 6.175, 23.48], [8.145, 1.932, 16.165], [7.709, 7.419, 21.891], [7.629, 8.615, 14.914], [7.386, 5.557, 19.084], [3.384, 1.165, 13.88], [6.146, 8.927, 17.008], [7.646, 10.018, 12.75], [1.956, 3.289, 15.095], [0.557, 8.621, 18.022], [0.656, 3.678, 18.24], [0.394, 0.85, 17.933], [9.323, 0.852, 19.931], [2.47, -0.507, 17.681], [9.143, 6.236, 12.827], [6.974, 5.933, 14.643], [5.917, 4.522, 17.565], [7.304, 7.624, 11.311], [0.023, 8.01, 14.737], [5.138, 2.771, 14.118], [1.93, 9.918, 15.113], [0.893, 1.354, 14.251]]}, "notes_on_the_results": {"known_limit": "Where our DFT code holds a lanthanide's 4f shell in the core, it uses pslibrary's PAW files with an added f projector. That projector was set by agreement with VASP, so a repeat in VASP isn't wholly independent. "}, "run_times": ["melt and quench of 2 cells with the learned potential PET-MAD, 64 runs (163 atoms): 4,009 to 5,451 s each on 4 vCPUs (AMD EPYC).", "r²SCAN relaxation in our DFT code, 128 runs (163 atoms): 138 to 1,197 s each on 16 vCPUs (AMD EPYC, Intel Xeon).", "HSE06 single point in our DFT code, 4 runs (163 atoms): 580 to 788 s each on 16 vCPUs (AMD EPYC)."]}